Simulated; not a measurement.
{"formula": "Sc6AlAs2", "space_group": "P-62m", "property": "optical response and colour of a metal", "method": {"name": "r²SCAN", "program": "dft", "known_error": "In our tests on 21 metals, its reflectance near 633 nm missed the measured one by 4 percentage points in the median, but by 19 to 28 in copper, TiN and AuAl₂, and in an earlier test by 38 in VN."}, "notes": ["The spectrum is that of independent particles, without local fields or spin–orbit coupling. The free electrons' damping isn't calculated, but taken as 0.1 eV. The transitions between bands are smeared by 0.1 eV, and their lifetimes, which would smooth peaks and dips, are left out.", "A reflectance is a flat surface's at normal incidence, and the colour is that of its mirror reflection in daylight. They and ε are means over polarisations. The film is free-standing and has that mean ε, and the sunlight is AM1.5G. The sphere is far smaller than the wavelength, and a value for a range is a mean over photon energy. The dip is the lowest clear local minimum from 390 to 750 nm, and its place is only rough.", "These are the figures of the magnetic order that is given, and can change much with that order. The plasma energy and colour can be far off if the moments are false.", "The lowest plasmon is taken as the first energy at which ε₁ rises through zero with an ε₂ under 2, or under 5 if that zero is sharp. The strongest peak of energy loss can lie far higher. Over 8 eV ε₁ often grazes zero, so the plasmon can be many eV wide, and another zero could have counted. Its energy hasn't been tested against measurement.", "The remaining notes are on the crystal's structure and ground state.", "r²SCAN can give a metal moments that are too large, or that the real one lacks, and can choose the wrong order."], "values": {"unscreened_plasma_energy_of_free_electrons_eV": 1.75, "least_unscreened_plasma_energy_over_polarisations_eV": 1.51, "polarisation_of_plasmon_and_onset": "along c", "lowest_plasmon_eV": 15.22, "interband_onset_eV": null, "reflectance_percent": {"450 nm": 34, "550 nm": 42, "633 nm": 52, "650 nm": 52}, "permittivity_at_633_nm": {"ε1": 1.3, "ε2": 19}, "dip_in_reflectance": {"wavelength_nm": 440, "reflectance_percent": 33}, "interband_ε2": {"0.5 eV": 32, "0.75 eV": 24, "1 eV": 16, "1.25 eV": 16, "1.5 eV": 22, "2 eV": 18, "3 eV": 9.4, "5 eV": 8.4}, "colour_CIELAB": {"L*": 73, "a*": 4, "b*": 11, "C*": 12}, "sunlight_absorbed_by_an_opaque_piece_percent": 54, "daylight_through_a_10_nm_film_percent": 35, "width_of_hyperbolic_range_eV": 0.0, "absorption_of_a_small_sphere_in_water_um2_per_um3": {"400 to 700 nm": 18, "700 to 1350 nm": 4.9}, "mean_interband_ε2_from_800_to_2500_nm": 21}, "structure": {"cell": {"a": 7.292, "c": 4.111}, "sites": [["Sc", "3f", 0.4142, 0, 0], ["Sc", "3g", 0.7472, 0, 0.5], ["Al", "1a", 0, 0, 0], ["As", "2d", "1/3", "2/3", 0.5]], "relaxed_in": "r²SCAN", "starting_structure": "a calculated one from the Alexandria database"}, "ground_state": {"method": "r²SCAN", "program": "dft", "energy_above_hull_meV_per_atom": 49, "magnetic_order": "ferromagnetic"}, "notes_on_the_results": {"notes": ["The free electrons' plasma energy is 1.75 eV (1.5 across c and 2.2 along c). The plasmon is given for light polarised along c, where the crystal conducts best. That polarisation's ε₁ first rises through zero at 0.33 eV, but with an ε₂ of 25 that is too damped to count as a plasmon. The lowest zero that is sharp, or has little loss, is the plasmon at 15.22 eV.", "Up to 8 eV, the mean ε₂ of the transitions between bands has local peaks of 31 at 0.5 eV, 22 at 1.5 eV and 12 at 4.0 eV. For light polarised along c, the ε₂ of the transitions between bands is already over 1 at 0.3 eV, the lowest energy that is looked at, so no onset is given. A clear window, in which it stays under 1 just above the plasmon, is looked for only where the plasmon lies under 5 eV.", "At 633 nm, by axis, ε is 2.1 + 21i across c and −0.27 + 15i along c. Depending on the polarisation, it reflects 53% across c and 49% along c, a contrast of 4 points.", "Between 0.5 and 5 eV, a small sphere of it in water absorbs with its most prominent peak at 2.64 eV, where its cross-section for each volume is 24 μm² per μm³ and ε is −0.01 + 8.7i for the polarisation that absorbs most. By 5 eV that cross-section has risen further, to 54. The sphere's plasmon needs ε₁ near −3.5 and a small ε₂.", "From 5.47 eV to 5.99 eV, ε₁ is negative for one polarisation and positive for another, and that is the widest of several such stretches. But to count as hyperbolic it has to be larger in size than ε₂ in both, and no such range is 0.05 eV wide. Within that stretch it comes nearest at 5.76 eV, where ε is 0.71 + 6.9i across c and −1.9 + 7.3i along c."]}, "run_times": {"this_property": ["r²SCAN single point with independent-particle optics (9 atoms, 576 k-points, 139 bands, k·p interpolation between the k-points, spin-polarised): 3.7 min on 4 vCPUs (AMD EPYC)."]}}